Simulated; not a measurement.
{"material": "amorphous SiO₂/largely crystalline HfO₂ with an oxide layer of 50% Ce and 50% In", "family": "dipole layers between amorphous silica and largely crystalline hafnia", "design": {"dopant": "Ce", "codopant": "In", "share": 50}, "added_cations_1e14_per_cm2": {"Ce": 3.63, "In": 3.63}, "method": "Learned potentials made this structure. NEP89 quenched the two films, and PET-MAD relaxed them, and then, with every mass set to 25 u, melted the middle of the stack at 5000 K, held it at 3200 K for 4.5 ps, cooled it to 1400 K in 9 ps and then to 100 K, and relaxed it. r²SCAN at 500 eV (PAW, Γ point, dipole correction) then relaxed it for up to 12 steps, towards 0.12 eV/Å. Atoms tagged 0 stayed where the potentials put them, and those tagged 2 moved as one body. The undoped stacks' and crystalline oxides' values were calculated beforehand in the DFT code, with the same PAW files. A threshold shift is the vacuum step of a blank, which is the same stack with a layer of HfO₂, less this stack's.", "check_against_measurements": "This method missed its check: for six elements, differences between mean shifts were 0.32 V off, where 0.25 was allowed and predicting no change gives 0.44. That supports a large change's direction, and not its size. The other quantities are unchecked. No measured shift was compared for Ce. No measured shift was compared for In.", "limits": "There is no silicon channel, gate metal or fixed charge, and the layer was put at the interface by hand. The potentials have no explicit long-range electrostatics. PET-MAD's energies favour large dipoles more than r²SCAN's do, so it probably exaggerates differences between layers. The slab's free faces can set its gap. The melt's height is fixed by an assumed volume for each oxide, which the added thickness mostly repeats.", "note": "This is one small glass. Its step scatters from glass to glass by 0.6 to 1.2 V, depending on the layer, so only the mean of many is a prediction. A state's shares are as the DFT code divides it among the atoms, and another division would give other shares.", "zero_of_the_shifts": "The blank only adds HfO₂ to HfO₂, which should shift nothing, yet its vacuum step lies 0.26 ± 0.05 V from that of the stack with no layer, for an unknown cause. So the zero of these shifts is unsure by about that much, and those from the blank were mostly more negative than the measured ones.", "threshold_shift_of_all_cells_V": {"mean": -0.339, "standard_error": 0.061, "cells": 121, "mean_from_the_stack_with_no_layer": -0.083}, "r2SCAN": {"vacuum_step_hafnia_less_silica_eV": -1.269, "slab_gap_eV": 0.767, "highest_filled_state_shares": {"Si": 0.0, "O": 0.95, "Hf": 0.04, "In": 0.0, "Ce": 0.01}, "lowest_empty_state_shares": {"Si": 0.0, "O": 0.05, "Hf": 0.0, "In": 0.0, "Ce": 0.95}, "threshold_shift_V": -1.036, "largest_force_left_eV_per_angstrom": 0.103, "dopants": {"Ce": {"effective_coordination_number": 5.74, "oxygen_bond_angstrom": 2.31, "share_of_its_oxygens_on_Si": 0.62, "share_of_its_oxygens_on_Hf": 0.58}, "In": {"effective_coordination_number": 4.43, "oxygen_bond_angstrom": 2.117, "share_of_its_oxygens_on_Si": 0.79, "share_of_its_oxygens_on_Hf": 0.14}}, "Si_O_Si_bridges": 35, "oxygens_on_one_Si": 26, "O_O_bonds": 0}, "structure_from_the_learned_potentials": {"cell_angstrom": [10.5, 10.5, 29.0], "elements": "Si O Si Si Si O O Si O O Si O O O O O Si O Si O O O O Si O Si Si O O O O Si O O O Si Si Si O O O Si Si Si Si O Si O O O O O O Si O O Si O O O O O O O O O Si O O Si O O Hf Hf O O O O Hf O Hf O O O O O O O Hf O O O O Hf Hf O O O Hf Hf O O Hf Hf O O O Hf O O O O O O O Hf Hf O Hf O O O O O O O O Hf O Hf O Hf Hf O O Hf O Hf O Hf O Hf Hf O O O O In Ce O O O O In Ce In Ce O In O Ce O O O O O", "tags": "0001010000011000011101010110001101000011101101101010110000110100111010112122212111221112112122221221222122112211222122111122111212112112212211111111111111111111111111", "positions_angstrom": [[4.517, 4.554, 6.021], [3.075, 4.313, 6.714], [4.161, 9.939, 6.038], [6.028, 5.82, 13.32], [8.043, 7.101, 6.104], [4.294, 0.666, 10.037], [4.951, 3.144, 5.364], [3.866, 0.668, 8.519], [1.1, 3.578, 8.381], [8.564, 9.489, 8.47], [5.426, 1.963, 6.382], [0.07, 9.343, 10.232], [5.649, 0.834, 15.58], [9.339, 2.092, 8.109], [1.422, 2.11, 6.274], [8.844, 5.83, 5.507], [1.598, 0.598, 6.854], [4.688, 1.08, 12.528], [2.217, 8.983, 17.201], [8.233, 8.901, 11.351], [9.036, 8.365, 6.166], [3.516, 5.618, 10.092], [6.899, 2.22, 6.947], [3.485, 4.389, 16.88], [2.257, 0.732, 8.333], [5.036, 5.284, 10.538], [9.093, 8.688, 9.901], [7.51, 6.721, 7.601], [4.508, 1.939, 7.735], [8.569, 0.456, 6.212], [2.462, 5.955, 12.478], [9.851, 5.662, 10.618], [5.689, 4.797, 7.128], [5.295, 3.721, 10.671], [2.621, 10.382, 5.819], [6.006, 6.187, 7.9], [9.541, 4.578, 6.223], [8.461, 1.982, 6.728], [5.98, 6.018, 9.463], [6.642, 4.281, 13.424], [9.25, 7.037, 9.853], [9.264, 9.726, 7.002], [1.647, 1.461, 14.084], [2.311, 6.297, 10.91], [1.624, 3.633, 6.828], [2.276, 7.907, 10.678], [1.294, 9.059, 11.269], [5.227, 0.574, 5.566], [5.427, 6.105, 11.874], [0.638, 4.596, 5.964], [9.643, 4.98, 16.85], [5.017, 7.252, 7.179], [0.931, 5.731, 10.328], [3.962, 0.052, 11.5], [9.304, 4.631, 7.856], [4.519, 5.859, 5.03], [5.155, 7.275, 5.553], [0.322, 10.137, 7.047], [7.831, 10.04, 14.389], [2.78, 0.276, 14.387], [6.736, 7.377, 5.169], [3.531, 3.844, 15.366], [4.384, 8.617, 5.132], [4.37, 9.854, 7.678], [9.453, 5.801, 12.183], [9.563, 4.062, 10.202], [6.463, 9.954, 15.339], [8.979, 3.137, 5.706], [1.109, 8.849, 16.003], [10.008, 3.449, 8.741], [2.336, 10.285, 11.599], [7.305, 6.761, 13.739], [3.746, 2.931, 22.45], [1.97, 7.083, 19.875], [8.99, 1.52, 21.964], [3.749, 1.559, 23.924], [1.999, 4.049, 22.148], [7.275, 8.096, 20.201], [0.248, 2.935, 22.445], [7.303, 2.631, 20.338], [7.777, 4.263, 17.948], [0.686, 5.544, 19.653], [5.495, 1.521, 21.964], [3.744, 6.819, 23.895], [2.134, 6.645, 15.093], [0.288, 8.077, 20.366], [0.685, 8.526, 12.701], [2.002, 9.306, 22.136], [6.391, 9.535, 18.744], [0.45, 2.785, 20.391], [7.247, 4.38, 23.968], [4.291, 5.739, 17.125], [3.744, 4.377, 23.97], [0.25, 8.189, 22.416], [5.495, 5.527, 23.534], [8.995, 4.046, 22.153], [7.477, 1.289, 12.388], [3.753, 9.615, 23.954], [9.0, 0.265, 23.542], [9.018, 1.58, 19.777], [5.495, 4.047, 22.158], [0.249, 4.38, 23.963], [7.25, 8.186, 22.42], [0.368, 6.734, 16.514], [0.246, 6.819, 23.888], [5.492, 6.774, 21.942], [9.321, 2.758, 18.118], [9.07, 7.134, 19.701], [5.504, 9.304, 22.139], [1.999, 6.779, 21.938], [3.778, 7.978, 20.323], [5.622, 7.603, 18.334], [7.244, 1.561, 23.925], [0.251, 9.617, 23.954], [0.249, 1.56, 23.915], [1.738, 1.03, 19.806], [3.751, 8.187, 22.418], [7.244, 6.82, 23.896], [5.173, 6.377, 19.84], [3.344, 5.472, 19.793], [5.579, 8.926, 14.43], [1.875, 4.624, 17.344], [8.991, 6.776, 21.939], [7.254, 9.616, 23.959], [9.628, 7.496, 17.838], [3.476, 2.705, 20.276], [3.64, 9.038, 16.37], [1.998, 5.527, 23.527], [6.631, 2.667, 17.728], [7.244, 2.933, 22.451], [5.055, 0.552, 18.655], [2.289, 4.678, 14.017], [8.997, 5.527, 23.529], [0.549, 4.502, 14.89], [8.323, 5.396, 19.448], [5.502, 0.265, 23.543], [2.003, 1.523, 21.962], [1.916, 4.003, 19.485], [8.999, 9.304, 22.137], [2.002, 0.265, 23.54], [7.939, 0.101, 19.102], [5.499, 2.58, 19.31], [0.262, 3.193, 16.705], [0.303, 0.837, 13.451], [6.787, 9.233, 16.759], [9.694, 6.968, 14.897], [1.415, 1.879, 15.674], [5.955, 2.672, 12.237], [5.68, 7.045, 16.186], [2.302, 10.263, 18.189], [1.515, 2.309, 18.261], [5.88, 4.642, 19.213], [9.078, 2.819, 15.26], [6.54, 9.836, 12.492], [3.774, 1.118, 16.551], [8.911, 1.293, 13.894], [2.676, 8.47, 14.262], [0.043, 0.258, 19.921], [9.21, 7.736, 13.002], [2.151, 2.794, 13.289], [8.732, 4.942, 14.672], [4.757, 9.157, 11.738], [1.962, 7.541, 17.904], [4.832, 6.129, 14.372], [7.157, 5.379, 16.314], [3.996, 3.095, 17.739]]}, "structure_after_r2SCAN": {"cell_angstrom": [10.5, 10.5, 29.0], "elements": "Si O Si Si Si O O Si O O Si O O O O O Si O Si O O O O Si O Si Si O O O O Si O O O Si Si Si O O O Si Si Si Si O Si O O O O O O Si O O Si O O O O O O O O O Si O O Si O O Hf Hf O O O O Hf O Hf O O O O O O O Hf O O O O Hf Hf O O O Hf Hf O O Hf Hf O O O Hf O O O O O O O Hf Hf O Hf O O O O O O O O Hf O Hf O Hf Hf O O Hf O Hf O Hf O Hf Hf O O O O In Ce O O O O In Ce In Ce O In O Ce O O O O O", "tags": "0001010000011000011101010110001101000011101101101010110000110100111010112122212111221112112122221221222122112211222122111122111212112112212211111111111111111111111111", "positions_angstrom": [[4.517, 4.554, 6.021], [3.075, 4.313, 6.714], [4.161, 9.939, 6.038], [5.966, 5.945, 13.249], [8.043, 7.101, 6.104], [4.302, 0.664, 10.038], [4.951, 3.144, 5.364], [3.866, 0.668, 8.519], [1.1, 3.578, 8.381], [8.564, 9.489, 8.47], [5.426, 1.963, 6.382], [0.01, 9.359, 10.239], [5.276, 0.942, 15.588], [9.339, 2.092, 8.109], [1.422, 2.11, 6.274], [8.844, 5.83, 5.507], [1.598, 0.598, 6.854], [4.566, 1.179, 12.535], [2.147, 8.969, 17.164], [8.165, 8.958, 11.349], [9.036, 8.365, 6.166], [3.474, 5.764, 9.958], [6.899, 2.22, 6.947], [3.415, 4.506, 16.757], [2.257, 0.732, 8.333], [4.945, 5.37, 10.499], [9.034, 8.715, 9.907], [7.51, 6.721, 7.601], [4.508, 1.939, 7.735], [8.569, 0.456, 6.212], [2.391, 5.879, 12.35], [9.81, 5.686, 10.581], [5.689, 4.797, 7.128], [5.09, 3.801, 10.702], [2.621, 10.382, 5.819], [6.006, 6.187, 7.9], [9.541, 4.578, 6.223], [8.461, 1.982, 6.728], [5.992, 6.002, 9.461], [6.564, 4.399, 13.359], [9.153, 7.064, 9.877], [9.264, 9.726, 7.002], [1.505, 1.427, 13.993], [2.25, 6.352, 10.814], [1.624, 3.633, 6.828], [2.245, 7.974, 10.707], [1.244, 9.121, 11.263], [5.227, 0.574, 5.566], [5.317, 6.221, 11.824], [0.638, 4.596, 5.964], [9.611, 5.016, 16.777], [5.017, 7.252, 7.179], [0.867, 5.831, 10.199], [3.876, 0.131, 11.509], [9.304, 4.631, 7.856], [4.519, 5.859, 5.03], [5.155, 7.275, 5.553], [0.322, 10.137, 7.047], [7.546, 10.276, 14.425], [2.583, 0.201, 14.281], [6.736, 7.377, 5.169], [3.441, 3.923, 15.258], [4.384, 8.617, 5.132], [4.37, 9.854, 7.678], [9.465, 5.81, 12.164], [9.561, 4.07, 10.198], [6.185, 10.121, 15.364], [8.979, 3.137, 5.706], [1.049, 8.862, 15.96], [10.008, 3.449, 8.741], [2.246, 10.389, 11.524], [7.26, 6.878, 13.632], [3.747, 2.983, 22.392], [1.967, 7.088, 19.832], [8.99, 1.572, 21.907], [3.749, 1.61, 23.866], [2.0, 4.1, 22.09], [7.21, 8.124, 20.161], [0.248, 2.986, 22.387], [7.295, 2.733, 20.274], [7.735, 4.308, 17.892], [0.731, 5.535, 19.574], [5.495, 1.572, 21.906], [3.745, 6.87, 23.837], [2.029, 6.626, 14.977], [0.287, 8.093, 20.299], [0.663, 8.575, 12.7], [2.002, 9.357, 22.078], [6.225, 9.618, 18.764], [0.501, 2.802, 20.298], [7.247, 4.431, 23.91], [4.2, 5.86, 17.009], [3.744, 4.428, 23.912], [0.25, 8.24, 22.358], [5.495, 5.578, 23.476], [8.996, 4.098, 22.095], [7.377, 1.379, 12.3], [3.753, 9.666, 23.896], [9.0, 0.316, 23.484], [8.962, 1.607, 19.735], [5.495, 4.098, 22.1], [0.249, 4.431, 23.905], [7.25, 8.237, 22.362], [0.285, 6.787, 16.502], [0.246, 6.87, 23.83], [5.493, 6.825, 21.884], [9.303, 2.8, 18.086], [9.022, 7.211, 19.67], [5.504, 9.355, 22.081], [1.999, 6.83, 21.88], [3.791, 8.038, 20.238], [5.638, 7.643, 18.274], [7.244, 1.612, 23.868], [0.251, 9.668, 23.896], [0.249, 1.612, 23.857], [1.681, 1.052, 19.807], [3.751, 8.238, 22.36], [7.244, 6.871, 23.839], [5.194, 6.439, 19.807], [3.376, 5.514, 19.741], [5.412, 8.996, 14.467], [1.801, 4.666, 17.229], [8.991, 6.827, 21.881], [7.254, 9.667, 23.901], [9.555, 7.573, 17.79], [3.489, 2.754, 20.223], [3.567, 9.036, 16.355], [1.999, 5.578, 23.469], [6.599, 2.695, 17.676], [7.244, 2.984, 22.393], [4.894, 0.653, 18.635], [2.148, 4.642, 13.892], [8.997, 5.578, 23.471], [0.423, 4.441, 14.753], [8.317, 5.47, 19.364], [5.502, 0.316, 23.485], [2.003, 1.574, 21.905], [1.983, 4.021, 19.376], [9.0, 9.355, 22.079], [2.003, 0.316, 23.482], [7.774, 0.172, 19.143], [5.487, 2.658, 19.27], [0.185, 3.219, 16.643], [0.112, 0.89, 13.394], [6.59, 9.448, 16.781], [9.618, 6.995, 14.858], [1.328, 1.879, 15.594], [5.841, 2.751, 12.214], [5.677, 7.132, 16.141], [2.215, 10.242, 18.163], [1.574, 2.274, 18.145], [5.878, 4.708, 19.106], [8.946, 2.869, 15.285], [6.463, 9.897, 12.492], [3.472, 1.237, 16.658], [8.742, 1.397, 13.868], [2.676, 8.463, 14.238], [-0.018, 0.29, 19.856], [9.196, 7.755, 12.938], [2.053, 2.745, 13.21], [8.66, 4.988, 14.599], [4.641, 9.231, 11.82], [1.892, 7.528, 17.85], [4.802, 6.274, 14.328], [7.124, 5.42, 16.241], [3.93, 3.253, 17.685]]}, "run_times": ["melt and quench of 2 cells with the learned potential PET-MAD, 64 runs (166 atoms): 2,064 to 6,425 s each on 4 vCPUs (AMD EPYC, Intel Xeon).", "r²SCAN relaxation, 127 runs (166 atoms): 439 to 4,465 s each on 16 vCPUs (AMD EPYC, Intel Xeon).", "HSE06 single point, 4 runs (166 atoms): 802 to 1,595 s each on 16 vCPUs (AMD EPYC, Intel Xeon).", "r²SCAN relaxation, with no result as it passed its time limit: 21,604 s on 16 vCPUs (AMD EPYC)."]}